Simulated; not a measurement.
{"formula": "MoO3", "space_group": "Pnma", "property": "relaxed structure and ground state", "method": {"name": "r²SCAN", "program": "ABINIT 10.8.3", "in_general": "The crystal is relaxed with density functional theory in ABINIT, a plane-wave PAW code, using r²SCAN, a meta-GGA functional, with spin. DFT starts from a learned potential's guess (PET-MAD or PET-OMat) where that lies near the starting structure, and from the starting structure too where the guess goes far. A few collinear magnetic orders are tried wherever a moment survives, and the relaxation keeps the starting symmetry unless such an order lowers it. All this is at 0 K, for perfectly ordered crystals, without zero-point energy, spin–orbit coupling, a Hubbard U or long-range dispersion forces. ABINIT's PAW files are the JTH set, which was made with PBE.", "caveats": ["With this program's PAW files, the formation energies of some oxides, nitrides and fluorides lay 0.04 to 0.07 eV per atom from another program's in tests."]}, "values": {"volume_Å3_per_atom": 13.0, "density_g_per_cm3": 4.6, "formation_energy_eV_per_atom": -2.032, "band_gap_eV": 2.4, "least_direct_gap_eV": 3.28, "magnetic_order": "none"}, "structure": {"cell": {"a": 14.394, "b": 3.678, "c": 3.929}, "sites": [["Mo", "4c", 0.1013, 0.25, 0.0786], ["O", "4c", 0.0866, 0.25, 0.5186], ["O", "4c", 0.2166, 0.25, 0.0345], ["O", "4c", 0.4363, 0.25, 0.5]], "relaxed_in": "r²SCAN", "starting_structure": "a measured one from the Crystallography Open Database", "before_relaxation": {"space_group": "Pnma", "cell": {"a": 13.86, "b": 3.697, "c": 3.962}, "sites": [["Mo", "4c", 0.1013, 0.25, 0.085], ["O", "4c", 0.0881, 0.25, 0.5211], ["O", "4c", 0.2212, 0.25, 0.0348], ["O", "4c", 0.4361, 0.25, 0.5019]]}}, "measured": ["Measured at an unlisted temperature: a = 13.860 Å, b = 3.697 Å and c = 3.962 Å (Sitepu, Powder Diffraction, 2009; COD 9014987). The relaxed volume is 2.5% larger. In the measured cell, the relaxed fractional coordinates put every atom within 0.07 Å of its measured place."], "notes_on_the_results": {"notes": ["Relaxed MoO₃: space group Pnma, 16 atoms in the primitive cell, 13.00 Å³ per atom, 4.60 g/cm³", "Neighbours: Mo has 6 O (4 at 1.67 to 1.94 and 2 at 2.21 to 2.39 Å) [MoO₆ octahedron, uneven bonds, angles 73 to 105°]. O1 has 2 Mo at 1.74 and 2.21 Å (168° apart). O2 has 1 Mo at 1.67 Å. O3 has 3 Mo (2 at 1.94 and 1 at 2.39 Å, the nearest two 143° apart). The shortest Mo–Mo distance is 3.50 Å.", "The strongest bonds, judged by their lengths, form layers, and the shortest contact between those is O–O at 2.86 Å.", "Formation energy: −2.032 eV per atom, from bcc Mo (space group Im-3m) and O₂ molecules.", "Magnetism: no moments survive from a start with parallel spins.", "Band gap (r²SCAN): 2.40 eV, indirect, from the zone-boundary point k = (0, 0.5, 0.5) to Γ. The least direct gap is 3.28 eV, at Γ. Here k is in the reciprocal axes of the conventional cell."]}, "run_times": {"this_calculation": ["ABINIT, r²SCAN single point (16 atoms, 24 k-points, spin-polarised, light settings): 4.5 min on 16 vCPUs (AMD EPYC).", "The learned potential PET-OMat, finite-difference Hessian to precondition DFT's relaxation, 2 runs (16 atoms): 7 to 14 s each on 4 vCPUs (AMD EPYC).", "ABINIT, r²SCAN relaxation, 2 runs (16 atoms): 16 min (24 k-points, 5 steps) and 16 min (112 k-points, 3 steps) on 16 vCPUs (AMD EPYC).", "ABINIT, r²SCAN single point with band energies (16 atoms, 50 k-points, bands at 75 k-points): 8.3 min on 16 vCPUs (AMD EPYC).", "Together these used 12 vCPU-hours."]}}